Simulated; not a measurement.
{"formula": "BP4S3Br3", "space_group": "P2_1/m", "property": "electric field gradients and quadrupole couplings", "method": {"name": "r²SCAN+rVV10", "program": "dft", "known_error": "In our tests on 74 crystals, 83 quadrupole couplings of various elements lay typically 10% from the measured ones, and within 25% four times in five, though small ones can be far off."}, "notes": ["The gradients are for atoms at rest. Vzz is the tensor's principal value of largest size. A coupling is the size of eQVzz/h, for the isotope's tabulated quadrupole moment Q (Stone, IAEA, INDC(NDS)-0833, 2021). A site's number counts its element's sites in the structure's order.", "The remaining notes are on the crystal's structure and ground state.", "In a crystal of molecules, the gap in r²SCAN+rVV10 was typically 35 to 45% narrower than by G₀W₀ in our tests."], "values": {"sites": {"B": {"Vzz_1e21_V_per_m2": 0.164, "asymmetry": 0.59, "isotope": "11B", "quadrupole_coupling_size_MHz": 0.161, "highest_NQR_line_MHz": 0.085}, "P1": {"Vzz_1e21_V_per_m2": 8.57, "asymmetry": 0.56}, "P2": {"Vzz_1e21_V_per_m2": -7.15, "asymmetry": 0.01}, "P3": {"Vzz_1e21_V_per_m2": 8.63, "asymmetry": 0.56}, "S1": {"Vzz_1e21_V_per_m2": -20.2, "asymmetry": 0.73, "isotope": "33S", "quadrupole_coupling_size_MHz": 33.9, "highest_NQR_line_MHz": 18.4}, "S2": {"Vzz_1e21_V_per_m2": -19.7, "asymmetry": 0.75, "isotope": "33S", "quadrupole_coupling_size_MHz": 33.1, "highest_NQR_line_MHz": 18.1}, "Br1": {"Vzz_1e21_V_per_m2": 46.6, "asymmetry": 0.25, "Vzz_axis": "towards a neighbouring B", "isotope": "79Br", "quadrupole_coupling_size_MHz": 348, "highest_NQR_line_MHz": 176}, "Br2": {"Vzz_1e21_V_per_m2": 50.5, "asymmetry": 0.06, "Vzz_axis": "towards a neighbouring B", "isotope": "79Br", "quadrupole_coupling_size_MHz": 377, "highest_NQR_line_MHz": 189}}}, "structure": {"cell": {"a": 6.26, "b": 10.548, "c": 8.838, "beta": 108.37}, "sites": [["B", "2e", 0.1819, 0.25, 0.2813], ["P", "2e", 0.1271, 0.25, 0.8371], ["P", "2e", 0.2481, 0.25, 0.5169], ["P", "4f", 0.4521, 0.1424, 0.8671], ["S", "2e", 0.9634, 0.25, 0.5897], ["S", "4f", 0.4326, 0.0946, 0.6321], ["Br", "2e", 0.4818, 0.25, 0.2418], ["Br", "4f", 0.0095, 0.0914, 0.2015]], "relaxed_in": "r²SCAN+rVV10", "starting_structure": "a calculated one from the Materials Project"}, "ground_state": {"method": "r²SCAN+rVV10", "program": "dft", "energy_above_hull_meV_per_atom": 9, "magnetic_order": "none"}, "notes_on_the_results": {"notes": ["By Löwdin's projections, Br1's p orbital along the axis of Vzz holds 1.40 electrons, and the two across it 1.89 each on average; Br2's p orbital along the axis of Vzz holds 1.39 electrons, and the two across it 1.91 each on average. These counts move charge from anions to cations, so they compare only between sites with like neighbours, and to about 0.03 electron. In our tests such counts followed large changes of a gradient, but not always those of about 10%."]}, "run_times": {"this_property": ["r²SCAN+rVV10 single point with electric field gradients (22 atoms, 72 k-points): 14 s on 16 vCPUs (AMD EPYC).", "r²SCAN+rVV10 single point (22 atoms, 72 k-points): 17 s on 16 vCPUs (AMD EPYC).", "Together these used 8.3 vCPU-minutes."]}}